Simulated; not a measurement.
{"formula": "La3Cu4In7", "space_group": "C2/m", "property": "relaxed structure and formation energy", "method": {"name": "r²SCAN", "program": "dft", "known_error": "On alloys and other crystals with few anions or none in our tests, it missed measured formation enthalpies by 0.05 eV per atom and volumes by 1.5% on average. Its competing phases and elements may have used any of our builds. Put on one zero, their energies agreed within 0.13 meV per atom in nine of ten, but about one magnetic run in fifty ended in another state."}, "notes": ["A learned potential took the relaxation's first steps, and DFT finished it. No distortion of lower symmetry was looked for, except any that an order of spins or orbitals brings, so the crystal may be unstable against one.", "The hull is built from a list of measured and predicted phases of these elements, in the same method. Most of those were relaxed by a learned potential and then loosely by DFT, which in a few left the potential's cell as it was.", "In our tests the cohesive energies of 22 transition metals missed by 0.4 eV per atom on average, and a compound carries its elements' errors in proportion.", "The states at the Fermi level are averaged over about 0.1 eV.", "A label such as La1 counts that element's sites, in the structure's order.", "The formation energy is relative to double hcp La, fcc Cu and tetragonal In.", "Our list of phases has no other structure of this formula, so none was compared."], "values": {"formation_energy_eV_per_atom": -0.433, "energy_above_hull_meV_per_atom": 31, "cohesive_energy_eV_per_atom": 3.59, "band_gap_eV": 0.0, "states_at_fermi_level_per_eV_per_atom": 0.45, "unenhanced_sommerfeld_coefficient_mJ_per_K2_per_mol_of_atoms": 1.07, "density_g_per_cm3": 7.72, "volume_Å3_per_atom": 22.67, "magnetic_order": "none", "dimensions_of_bonding": 3, "is_polar": false, "nearest_neighbours_Å": {"Cu–In": 2.64, "La–Cu": 3.21}, "neighbours": {"La1": "6 Cu (2 at 3.33 and 4 at 3.38 Å) and 10 In (2 at 3.52, 4 at 3.57 and 4 at 3.63 Å)", "La2": "5 Cu (2 at 3.21, 2 at 3.35 and 1 at 3.72 Å) and 10 In at 3.26 to 3.55 Å", "Cu1": "6 In at 2.73 to 2.94 Å and 4 La (2 at 3.21, 1 at 3.33 and 1 at 3.72 Å)", "Cu2": "5 In (2 at 2.64, 2 at 2.69 and 1 at 2.74 Å) and 4 La (2 at 3.35 and 2 at 3.38 Å)", "In1": "2 Cu at 2.91 Å, 6 In (4 at 3.20 and 2 at 3.30 Å) and 4 La at 3.44 Å [cuboctahedron]", "In2": "3 Cu (2 at 2.69 and 1 at 2.74 Å), 5 In (2 at 3.14, 2 at 3.27 and 1 at 3.30 Å) and 4 La (3 at 3.42 and 1 at 3.52 Å) [distorted cuboctahedron]", "In3": "4 Cu (1 at 2.64, 2 at 2.73 and 1 at 2.82 Å), 1 In at 2.86 Å and 5 La (2 at 3.26, 1 at 3.55 and 2 at 3.57 Å)", "In4": "3 Cu (1 at 2.64 and 2 at 2.94 Å), 5 In (1 at 2.86, 2 at 3.14 and 2 at 3.20 Å) and 4 La (1 at 3.40, 1 at 3.47 and 2 at 3.63 Å)"}, "lowest_mixture_of_other_formulas": [{"formula": "LaCuIn3", "space_group": "I4mm", "share_of_atoms": 0.536, "formation_energy_eV_per_atom": -0.489, "structure_is_by_analogy": true}, {"formula": "LaCu5In", "space_group": "Pnnm", "share_of_atoms": 0.25, "formation_energy_eV_per_atom": -0.233, "structure_is_from": "the Materials Project"}, {"formula": "LaIn2", "space_group": "Imma", "share_of_atoms": 0.214, "formation_energy_eV_per_atom": -0.67, "structure_is_from": "the Materials Project"}], "energy_above_that_mixture_meV_per_atom": 31}, "structure": {"cell": {"a": 17.003, "b": 4.524, "c": 10.189, "beta": 125.91}, "sites": [["La", "2a", 0, 0, 0], ["La", "4i", 0.3122, 0, 0.3013], ["Cu", "4i", 0.1304, 0, 0.8527], ["Cu", "4i", 0.3411, 0, 0.7231], ["In", "2c", 0, 0, 0.5], ["In", "4i", 0.1644, 0, 0.4258], ["In", "4i", 0.327, 0, 0.9677], ["In", "4i", 0.4939, 0, 0.7158]], "relaxed_in": "r²SCAN", "before_relaxation": {"source": "a calculated one from the Alexandria database", "space_group": "C2/m", "cell": {"a": 17.078, "b": 4.59, "c": 10.191, "beta": 125.74}, "sites": [["La", "2a", 0, 0, 0], ["La", "4i", 0.3118, 0, 0.3013], ["Cu", "4i", 0.1303, 0, 0.8535], ["Cu", "4i", 0.3413, 0, 0.7237], ["In", "2c", 0, 0, 0.5], ["In", "4i", 0.1636, 0, 0.4253], ["In", "4i", 0.3259, 0, 0.9667], ["In", "4i", 0.4942, 0, 0.715]]}}, "notes_on_the_results": {"notes": ["The relaxed crystal is itself among the listed phases, one from Alexandria.", "No lower state came from starting with parallel spins."]}, "run_times": {"relaxation_and_ground_state": ["The learned potential PET-MAD, first guess at the structure, which DFT may not use (14 atoms): 14 s on 4 vCPUs (Intel Xeon).", "r²SCAN single point, 2 runs (14 atoms): 35 s (120 k-points, light settings) and 37 s (40 k-points, spin-polarised) on 4 vCPUs (Intel Xeon).", "r²SCAN single point, 3 runs (14 atoms): from 9 s to 19 s (both of those: 120 k-points, spin-polarised, light settings) on 16 vCPUs, summing to 42 s.", "r²SCAN relaxation, 2 runs (14 atoms): 16 s (135 k-points, 5 steps) and 25 s (288 k-points, 4 steps) on 16 vCPUs (AMD EPYC).", "r²SCAN single point with band energies (14 atoms, 135 k-points, bands at 218 k-points): 31 s on 16 vCPUs (AMD EPYC).", "Together these used 36 vCPU-minutes."]}}